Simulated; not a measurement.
{"formula": "ZrZn5", "space_group": "Cmmm", "property": "plasma frequency and Fermi velocity", "method": {"name": "r²SCAN", "program": "The DFT code and BoltzTraP2 26.3.1", "known_error": "In our tests on 28 metals, its plasma frequencies missed the measured ones by 13% in the median and were mostly too high, most of all in the magnets Fe and FeSn, at 1.7 and 2.6 times the measured."}, "notes": ["BoltzTraP2 interpolated the bands from 342 irreducible k-points. The sums over the Fermi surface are at 300 K, without spin–orbit coupling. The plasma frequency is Drude's, unscreened. All electrons are taken to have one mean free path λ, which isn't calculated. Correlations that make electrons heavier are left out."], "structure": {"cell": {"a": 4.026, "b": 11.308, "c": 4.122}, "sites": [["Zr", "2a", 0, 0, 0], ["Zn", "2c", 0.5, 0, 0.5], ["Zn", "4i", 0, 0.3185, 0], ["Zn", "4j", 0, 0.1671, 0.5]], "relaxed_in": "r²SCAN", "starting_structure": "a calculated one from the Alexandria database"}, "values": {"plasma_frequency_eV": 5.47, "rms_fermi_velocity_1e5_m_per_s": 7.19, "resistivity_times_mean_free_path_1e-16_ohm_m2": 12.4, "lowest_plasma_frequency_eV": 5.13, "highest_plasma_frequency_eV": 6.0, "resistivity_times_mean_free_path_along_best_axis_1e-16_ohm_m2": 10.5, "resistivity_times_mean_free_path_along_worst_axis_1e-16_ohm_m2": 14.2}, "ground_state": {"method": "r²SCAN", "program": "dft", "energy_above_hull_meV_per_atom": 61, "magnetic_order": "none"}, "notes_on_the_results": {"notes": ["The plasma frequency is 6.00 eV along c, 5.22 along b and 5.13 along a, with a root mean square of 5.47. On their own k-mesh, these sums have 0.35 states per eV and atom at the Fermi level.", "The resistivity times λ is 10.5 × 10⁻¹⁶ Ω m² along c, 13.3 along b and 14.2 along a, with a harmonic mean of 12.4."]}, "run_times": {"this_property": ["r²SCAN single point with band energies, 2 runs (6 atoms, 480 k-points): 11 s (bands at 149 k-points) and 22 s (bands at 320 k-points) on 4 vCPUs.", "r²SCAN single point with band energies (6 atoms, 480 k-points, bands at 342 k-points): 5 s on 16 vCPUs (AMD EPYC).", "BoltzTraP2, band interpolation and Boltzmann transport, 2 runs (6 atoms, 4 bands): 8 s (149 irreducible k-points) and 9 s (342 irreducible k-points) on 4 vCPUs (AMD EPYC).", "Together these used 4.7 vCPU-minutes."]}}